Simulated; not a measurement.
{"material": "amorphous SiO₂/largely crystalline HfO₂ with an oxide layer of 50% Gd and 50% Sc, at 3.6×10¹⁴ cations/cm²", "family": "thinner and thicker dipole layers between amorphous silica and largely crystalline hafnia", "design": {"dopant": "Gd", "codopant": "Sc", "share": 50, "cations": 4}, "added_cations_1e14_per_cm2": {"Gd": 1.81, "Sc": 1.81}, "method": "Learned potentials made this structure. NEP89 quenched the two films, and PET-MAD relaxed them, and then, with every mass set to 25 u, melted the middle of the stack at 5000 K, held it at 3200 K for 4.5 ps, cooled it to 1400 K in 9 ps and then to 100 K, and relaxed it. r²SCAN in VASP at 420 eV (PAW, Γ point, dipole correction) then relaxed it for up to 12 steps, towards 0.12 eV/Å. Atoms tagged 0 stayed where the potentials put them, and those tagged 2 moved as one body. A threshold shift is the vacuum step of a blank, which is the same stack with a layer of HfO₂, less this stack's. The learned potential is poor for open 4f shells, so it melted Y in place of Gd, and only the DFT relaxation tells the two apart. There Gd is trivalent, with its 4f electrons held in the core, so their levels are left out of the gap. Our DFT code has no PAW file of Eu, Gd or Yb with 4f in the core, so VASP calculated these cells. The undoped ones are our DFT code's. The blank's layer has as many cations as this one. What HSE06 adds to the blank is taken from a blank with eight. No cell was tested for whether bonds still join the silica to the hafnia.", "check_against_measurements": "At this dose the method failed its check. With La, Al and Y, mean shifts from the blank were 0.165 V off, where predicting no shift gives 0.166, though the three came out in the measured order. From the stack with no layer, which wasn't the check's zero, they were 0.05 V off. The measured values were interpolated or scaled from other doses, and the other elements and quantities are unchecked at this one. Measured with Gd alone, in other stacks: about −0.35 V from a cap of unknown dose, though +0.11 V without the gate's silicon overlayer (Caraveo-Frescas et al., Applied Physics Letters, 2012). Measured with Sc alone, in other stacks: −0.05 V for a whole film of its oxide, with fixed charge taken out (Adachi et al., ECS Transactions 11(4), 157, 2007).", "limits": "There is no silicon channel, gate metal or fixed charge, and the layer was put at the interface by hand. The potentials have no explicit long-range electrostatics. PET-MAD's energies favour large dipoles more than r²SCAN's do, so it probably exaggerates differences between layers. The slab's free faces can set its gap. The melt's height is fixed by an assumed volume for each oxide, which the added thickness mostly repeats.", "note": "This is one small glass. Its step scatters from glass to glass by 0.6 to 1.2 V, depending on the layer, so only the mean of many is a prediction. A state's shares are of its weight inside VASP's PAW spheres, and another division would give other shares.", "zero_of_the_shifts": "The blank only adds HfO₂ to HfO₂, which should shift nothing, yet its vacuum step lies 0.21 ± 0.05 V from that of the stack with no layer, for an unknown cause. So the zero of these shifts is unsure by about that much, and those from the blank were mostly more negative than the measured ones. This layer's mean shift is negative from the blank and positive from the stack with no layer, so the calculation doesn't show which way it moves a threshold.", "threshold_shift_of_all_cells_V": {"mean": -0.132, "standard_error": 0.083, "cells": 128, "mean_from_the_stack_with_no_layer": 0.081}, "r2SCAN": {"vacuum_step_hafnia_less_silica_eV": -2.001, "slab_gap_eV": 3.898, "highest_filled_state_shares": {"O": 0.88, "Si": 0.0, "Hf": 0.11, "Gd": 0.0, "Sc": 0.0}, "lowest_empty_state_shares": {"O": 0.13, "Si": 0.0, "Hf": 0.87, "Gd": 0.0, "Sc": 0.0}, "threshold_shift_V": 0.778, "largest_force_left_eV_per_angstrom": 0.115, "dopants": {"Gd": {"effective_coordination_number": 5.3, "oxygen_bond_angstrom": 2.293, "share_of_its_oxygens_on_Si": 0.33, "share_of_its_oxygens_on_Hf": 0.75}, "Sc": {"effective_coordination_number": 4.96, "oxygen_bond_angstrom": 2.111, "share_of_its_oxygens_on_Si": 0.5, "share_of_its_oxygens_on_Hf": 0.8}}, "Si_O_Si_bridges": 42, "oxygens_on_one_Si": 12, "O_O_bonds": 0}, "structure_from_the_learned_potentials": {"cell_angstrom": [10.5, 10.5, 28.0], "elements": "O O Si O Si O Si O O O O Si O Si O O Si O O O O O O Si O O O O Si O O O Si Si Si O O Si O O Si O Si O O Si Si O O Si O Si Si O Si Si O O O O O O O O O O O Si O O Si Si Hf O O Hf O Hf Hf O O O O O O Hf O Hf O O O O O Hf Hf O Hf Hf O O Hf Hf O O Hf Hf Hf O O Hf O Hf O O O O O O Hf Hf O O O Hf O Hf O O O O O O O O O O O O Hf O O O Hf Hf Gd O Sc O O O O O Sc Gd", "tags": "1110001100010010101011111100111101111010010011000101000010111001101101012222221122122222112122221221112112112121112222121212112111211111211211211111111111", "positions_angstrom": [[7.479, 3.028, 10.658], [3.588, 5.553, 10.044], [0.659, 5.88, 11.054], [10.055, 2.446, 9.074], [4.059, 4.326, 6.124], [10.076, 6.903, 7.916], [3.386, 6.416, 11.421], [0.464, 4.218, 11.028], [9.13, 8.247, 6.038], [6.52, 6.773, 7.879], [8.006, 0.011, 5.97], [4.504, 9.205, 10.831], [5.602, 4.932, 6.058], [1.937, 6.441, 5.816], [1.116, 6.945, 9.834], [5.473, 0.71, 6.707], [4.767, 5.458, 13.973], [7.048, 4.171, 8.111], [4.622, 6.805, 14.828], [9.766, 10.467, 7.822], [9.094, 0.414, 10.289], [5.582, 8.363, 9.957], [3.84, 0.057, 10.17], [3.199, 1.45, 9.605], [3.972, 2.908, 9.788], [9.702, 6.463, 11.54], [3.003, 5.303, 5.278], [2.064, 6.485, 7.442], [9.123, 0.326, 11.884], [6.278, 4.743, 13.978], [1.686, 3.96, 8.932], [4.504, 5.853, 12.418], [3.913, 1.186, 6.551], [8.527, 6.321, 10.434], [7.583, 4.27, 9.664], [5.134, 9.803, 12.204], [1.909, 6.093, 12.058], [9.46, 9.825, 6.332], [7.09, 5.543, 10.718], [7.665, 1.368, 8.164], [1.809, 9.397, 6.074], [8.147, 7.752, 9.792], [6.841, 5.403, 7.056], [6.835, 9.361, 8.083], [7.729, 10.057, 12.235], [0.788, 3.066, 9.904], [6.793, 7.977, 8.938], [0.389, 10.054, 5.548], [3.007, 0.001, 5.841], [2.329, 4.195, 15.305], [3.948, 2.685, 5.832], [3.262, 4.257, 9.14], [1.074, 7.456, 8.277], [0.328, 6.162, 5.511], [9.141, 1.09, 8.838], [9.542, 6.713, 6.389], [0.849, 8.505, 14.433], [3.537, 4.511, 7.605], [1.731, 1.756, 10.297], [4.233, 0.753, 15.6], [9.006, 5.099, 9.435], [3.166, 1.264, 7.996], [1.465, 8.93, 7.637], [1.155, 0.701, 14.401], [3.446, 8.036, 11.209], [2.218, 7.992, 5.312], [10.433, 9.988, 12.346], [6.372, 10.451, 13.0], [8.254, 5.712, 6.276], [9.139, 1.784, 12.664], [6.946, 0.243, 7.213], [0.244, 9.882, 13.954], [9.866, 8.786, 22.284], [2.862, 2.289, 20.716], [8.111, 4.693, 22.711], [8.115, 0.879, 21.196], [9.861, 2.291, 20.713], [4.613, 0.879, 21.199], [7.886, 5.212, 15.268], [7.301, 0.094, 16.694], [2.863, 7.537, 20.699], [1.114, 9.931, 22.716], [8.188, 0.802, 19.109], [8.117, 9.935, 22.717], [9.865, 5.01, 20.896], [6.365, 8.788, 22.288], [6.363, 10.264, 20.907], [1.116, 6.125, 21.179], [6.346, 2.169, 17.572], [7.694, 8.821, 18.855], [4.611, 9.934, 22.722], [1.08, 9.457, 19.156], [9.869, 7.537, 20.696], [2.865, 3.542, 22.297], [6.364, 3.546, 22.292], [8.112, 2.249, 22.668], [2.312, 0.97, 16.065], [9.863, 3.543, 22.295], [9.866, 10.264, 20.9], [6.685, 5.178, 16.988], [6.414, 10.456, 18.558], [9.803, 4.994, 18.42], [4.616, 2.247, 22.672], [6.342, 9.75, 14.485], [6.453, 7.21, 18.336], [1.114, 0.878, 21.195], [2.611, 3.048, 18.613], [0.196, 6.844, 18.305], [1.114, 7.489, 22.655], [9.842, 8.593, 18.825], [1.115, 4.687, 22.712], [9.946, 2.412, 14.551], [7.985, 2.534, 15.526], [3.717, 4.287, 14.442], [6.364, 5.01, 20.891], [8.117, 7.495, 22.65], [6.36, 2.29, 20.712], [2.866, 5.007, 20.898], [3.008, 9.734, 18.66], [8.115, 6.128, 21.177], [4.42, 3.552, 18.786], [4.616, 4.692, 22.713], [8.088, 6.096, 19.09], [2.864, 8.786, 22.287], [4.555, 0.573, 19.163], [8.099, 8.912, 15.536], [1.11, 2.244, 22.669], [5.078, 6.001, 19.051], [2.644, 3.034, 16.501], [10.348, 1.839, 16.512], [6.366, 7.54, 20.698], [2.649, 9.494, 16.698], [9.567, 5.056, 16.46], [2.217, 1.105, 18.165], [9.285, 10.312, 14.605], [1.051, 4.195, 18.907], [4.618, 7.494, 22.65], [6.594, 7.89, 16.436], [6.28, 4.065, 18.61], [2.864, 10.262, 20.903], [9.604, 8.74, 16.854], [4.94, 8.828, 18.121], [4.615, 6.126, 21.178], [8.549, 1.881, 17.409], [4.64, 8.7, 15.719], [8.392, 3.511, 18.545], [6.148, 1.437, 15.55], [1.946, 5.602, 15.928], [8.869, 4.104, 13.827], [8.63, 7.037, 14.871], [6.321, 1.558, 13.356], [1.118, 3.476, 14.487], [7.458, 3.197, 12.655], [0.33, 6.986, 15.88]]}, "structure_after_r2SCAN": {"cell_angstrom": [10.5, 10.5, 28.0], "elements": "O O Si O Si O Si O O O O Si O Si O O Si O O O O O O Si O O O O Si O O O Si Si Si O O Si O O Si O Si O O Si Si O O Si O Si Si O Si Si O O O O O O O O O O O Si O O Si Si Hf O O Hf O Hf Hf O O O O O O Hf O Hf O O O O O Hf Hf O Hf Hf O O Hf Hf O O Hf Hf Hf O O Hf O Hf O O O O O O Hf Hf O O O Hf O Hf O O O O O O O O O O O O Hf O O O Hf Hf Gd O Sc O O O O O Sc Gd", "tags": "1110001100010010101011111100111101111010010011000101000010111001101101012222221122122222112122221221112112112121112222121212112111211111211211211111111111", "positions_angstrom": [[7.49, 3.0, 10.645], [3.571, 5.515, 10.033], [0.653, 5.874, 11.045], [10.055, 2.446, 9.074], [4.059, 4.326, 6.124], [10.076, 6.903, 7.916], [3.38, 6.33, 11.431], [0.467, 4.21, 11.008], [9.13, 8.247, 6.038], [6.52, 6.773, 7.879], [8.006, 0.011, 5.97], [4.474, 9.14, 10.814], [5.602, 4.932, 6.058], [1.937, 6.441, 5.816], [1.112, 6.943, 9.836], [5.473, 0.71, 6.707], [4.759, 5.174, 13.924], [7.048, 4.171, 8.111], [4.642, 6.477, 14.84], [9.766, 10.467, 7.822], [9.117, 0.38, 10.268], [5.551, 8.326, 9.926], [3.81, 0.002, 10.17], [3.19, 1.414, 9.61], [3.976, 2.869, 9.797], [9.694, 6.446, 11.543], [3.003, 5.303, 5.278], [2.064, 6.485, 7.442], [9.15, 0.17, 11.843], [6.279, 4.481, 13.924], [1.697, 3.911, 8.914], [4.476, 5.678, 12.406], [3.913, 1.186, 6.551], [8.519, 6.312, 10.433], [7.583, 4.259, 9.665], [5.122, 9.702, 12.188], [1.898, 6.051, 12.067], [9.46, 9.825, 6.332], [7.077, 5.535, 10.697], [7.665, 1.368, 8.164], [1.809, 9.397, 6.074], [8.143, 7.748, 9.798], [6.841, 5.403, 7.056], [6.835, 9.361, 8.083], [7.743, 9.903, 12.147], [0.793, 3.046, 9.903], [6.793, 7.977, 8.938], [0.389, 10.054, 5.548], [3.007, 0.001, 5.841], [2.354, 3.901, 15.287], [3.948, 2.685, 5.832], [3.268, 4.215, 9.132], [1.074, 7.456, 8.277], [0.328, 6.162, 5.511], [9.141, 1.09, 8.838], [9.542, 6.713, 6.389], [0.875, 8.252, 14.318], [3.537, 4.511, 7.605], [1.726, 1.73, 10.306], [4.241, 0.467, 15.543], [9.009, 5.088, 9.436], [3.166, 1.264, 7.996], [1.465, 8.93, 7.637], [1.155, 0.448, 14.391], [3.459, 7.949, 11.238], [2.218, 7.992, 5.312], [10.46, 9.814, 12.269], [6.406, 10.259, 12.962], [8.254, 5.712, 6.276], [9.157, 1.595, 12.676], [6.946, 0.243, 7.213], [0.267, 9.642, 13.874], [9.916, 8.353, 22.179], [2.913, 1.856, 20.61], [8.162, 4.26, 22.606], [8.165, 0.445, 21.091], [9.911, 1.858, 20.607], [4.664, 0.445, 21.094], [7.889, 5.001, 15.219], [7.282, -0.226, 16.654], [2.913, 7.103, 20.594], [1.164, 9.497, 22.611], [8.213, 0.386, 19.016], [8.168, 9.502, 22.612], [9.915, 4.576, 20.791], [6.415, 8.354, 22.183], [6.413, 9.83, 20.802], [1.166, 5.691, 21.074], [6.388, 1.928, 17.465], [7.735, 8.38, 18.777], [4.661, 9.501, 22.616], [1.13, 9.095, 19.069], [9.92, 7.104, 20.591], [2.915, 3.109, 22.192], [6.414, 3.112, 22.187], [8.162, 1.816, 22.563], [2.341, 0.66, 16.031], [9.913, 3.11, 22.189], [9.916, 9.83, 20.795], [6.711, 4.891, 16.944], [6.467, 9.969, 18.502], [9.834, 4.633, 18.312], [4.666, 1.814, 22.567], [6.412, 9.479, 14.406], [6.481, 6.786, 18.221], [1.165, 0.444, 21.089], [2.658, 2.722, 18.572], [0.156, 6.507, 18.175], [1.164, 7.055, 22.55], [9.879, 8.246, 18.747], [1.165, 4.254, 22.607], [9.953, 2.179, 14.55], [8.033, 2.189, 15.468], [3.719, 3.992, 14.382], [6.414, 4.577, 20.786], [8.167, 7.061, 22.545], [6.41, 1.856, 20.607], [2.916, 4.574, 20.793], [3.052, 9.375, 18.566], [8.165, 5.694, 21.072], [4.472, 3.159, 18.778], [4.666, 4.258, 22.608], [8.11, 5.678, 19.009], [2.914, 8.352, 22.182], [4.634, 0.157, 19.069], [8.14, 8.647, 15.479], [1.16, 1.811, 22.564], [5.116, 5.598, 18.979], [2.667, 2.722, 16.465], [10.359, 1.565, 16.5], [6.416, 7.107, 20.593], [2.679, 9.184, 16.622], [9.559, 4.735, 16.367], [2.293, 0.772, 18.118], [9.296, 10.025, 14.529], [1.106, 3.905, 18.838], [4.668, 7.06, 22.545], [6.66, 7.58, 16.36], [6.322, 3.705, 18.55], [2.914, 9.828, 20.798], [9.646, 8.501, 16.796], [4.962, 8.404, 18.055], [4.665, 5.693, 21.072], [8.549, 1.531, 17.349], [4.684, 8.415, 15.639], [8.438, 3.151, 18.486], [6.139, 1.191, 15.528], [2.002, 5.301, 15.949], [8.863, 3.882, 13.836], [8.672, 6.786, 14.811], [6.332, 1.349, 13.353], [1.118, 3.235, 14.466], [7.465, 2.996, 12.652], [0.377, 6.7, 15.78]]}, "run_times": ["melt and quench of 2 cells with the learned potential PET-MAD, 64 runs (154 atoms): 2,725 to 5,747 s each on 4 vCPUs (AMD EPYC, Intel Xeon).", "r²SCAN relaxation in VASP, 128 runs (154 atoms): 889 to 4,118 s each on 16 vCPUs (AMD EPYC, Intel Xeon).", "HSE06 single point in VASP, 4 runs (154 atoms): 1,072 to 1,148 s each on 16 vCPUs (AMD EPYC, Intel Xeon)."]}